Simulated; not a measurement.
{"formula": "IrS2", "space_group": "Pnma", "property": "refractive index and optical absorption", "method": {"name": "r²SCAN by independent particles, moved to HSE06's gap, without excitons, local fields, phonons or spin–orbit coupling", "program": "dft", "known_error": "In our tests on 54 crystals with direct gaps over 1.2 eV, it missed the refractive index measured below the gap by 3% on average, while Abbe numbers were about a quarter too high, and absorption near the edge was often only half the measured."}, "notes": ["If p, d or f levels of Ir form a band edge, spin–orbit coupling mixes them, which can brighten a weak or forbidden transition, though not one that parity forbids.", "The onsets share the error of HSE06's gap. In our tests on nine compounds of Pd, Pt or Ir without moments, none an oxide, fluoride or chloride, HSE06 missed the measured gap by 0.3 eV on average, either way.", "Coordinates of k are in the reciprocal axes of the conventional cell."], "caution": "Some of these results are doubtful; see the notes after them.", "values": {"refractive_index_at_long_wavelengths": 3.71, "electronic_permittivity": 13.8, "refractive_index_at_589_nm": 4.45, "refractive_index_at_589_nm_by_polarisation": {"along a": 4.83, "along b": 4.35, "along c": 4.15}, "birefringence_at_long_wavelengths": 0.353, "birefringence_at_589_nm": 0.68, "abbe_number": null, "onset_of_direct_absorption_at_1_per_μm_eV": 1.35, "onset_above_band_gap_eV": 0.22, "onset_of_direct_absorption_at_10_per_μm_eV": 2.02, "direct_absorption_at_589_nm_per_μm": 12, "efficiency_of_an_ideal_solar_cell_0.5_μm_thick_by_direct_absorption_percent": 26.9}, "structure": {"cell": {"a": 19.949, "b": 3.58, "c": 5.655}, "sites": [["Ir", "4c", 0.0773, 0.25, 0.0733], ["Ir", "4c", 0.3038, 0.25, 0.0588], ["S", "4c", 0.1237, 0.25, 0.4531], ["S", "4c", 0.2633, 0.25, 0.6792], ["S", "4c", 0.3591, 0.25, 0.4366], ["S", "4c", 0.4914, 0.25, 0.723]], "relaxed_in": "r²SCAN", "starting_structure": "a measured one from the Crystallography Open Database"}, "ground_state": {"method": "r²SCAN", "program": "dft", "energy_above_hull_meV_per_atom": 0, "magnetic_order": "none"}, "notes_on_the_results": {"notes": ["Every transition is moved up by 0.46 eV, which makes the least direct gap 1.20 eV, as in HSE06. The band gap in HSE06 is 1.13 eV, and without phonons nothing is absorbed between the two.", "The transition across r²SCAN's least direct gap, at a point near k = (0, 0, 0.09), is forbidden or nearly so: its Kane energy 2|p|²/m is under 0.01 eV. The first transition at that point whose mean Kane energy is 1 eV or more lies 1.72 eV higher.", "The polarisations' onsets lie close together: their spread, from where one reaches 1 per μm to where all do, is 0.04 eV.", "Up to 8 eV, the mean ε₂, smoothed, has a peak of 16 at 4.0 eV.", "Light of 589 nm lies above the direct gap, so the index there is the real part of a complex one, which we haven't tested and which can change fast with the wavelength. The mean index rises by 0.3607 from 656 to 486 nm, for an Abbe number of 9.6, which doesn't count, since the crystal absorbs at or near those wavelengths.", "Sunlight (AM1.5G) offers 43.2 mA/cm² above the band gap of 1.13 eV, of which a film 500 nm thick on a mirror, with no reflection at its front, absorbs 34.9 by direct transitions. With only the radiative loss of a perfect absorber with that gap, a film's efficiency would be 26.9%.", "The remaining notes are on the crystal's structure and ground state.", "Only estimates put some other structures of this formula higher, so one may still be lower. They rest partly on stored DFT results in the DFT code's r²SCAN, and partly on a structure that a learned potential relaxed, and DFT didn't.", "At its size, the gap in r²SCAN is typically 20 to 40% too narrow, by our tests, and can be under half the real one."]}, "run_times": {"this_property": ["HSE06 single point with band energies (24 atoms, 42 k-points, bands at 4 k-points): 43 s on 32 vCPUs (AMD EPYC).", "r²SCAN single point with independent-particle optics, 2 runs (24 atoms, 80 k-points): 53 s (1 k-point for the optics, 73 empty bands) and 17 min (122 empty bands) on 4 vCPUs (AMD EPYC).", "Together these used 96 vCPU-minutes."]}}